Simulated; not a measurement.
{"film": "amorphous Ga–Zn oxide (Ga:Zn = 1:1)", "defect": "one added H", "method": "Plane-wave PAW DFT in VASP 6.6.1, with the potentials In_d, Ga_d_GW, Zn, O and H, at 450 eV, in a periodic amorphous cell of about 72 metal atoms, made self-consistent at the one k-point (¼, ¼, ¼). Each run begins with a rough one in PBEsol, which in a charged cell gives a BRMIX warning, as it starts from neutral atoms. Every run is a single point at a structure that r²SCAN relaxed in our DFT code, in a cell that a learned potential had quenched. A defect's structure is a minimum from a search about one site. It needn't be the lowest there, nor its charge the stable one. The cell has one defect for about 100 O, and a uniform background cancels any charge. Its O are matched to the perfect film's by the least movement, which also names any vacant site, and a distance from the defect is from the nearest of that site and its H. r²SCAN and LAK are meta-GGAs, and HSE06 is a screened hybrid. A quadrupole coupling, as NMR sees it, is C_Q = eQV_zz/h, where V_zz is the largest principal value in size of the electric field gradient at the nucleus, with the atoms at rest and no spin. η is that tensor's asymmetry, from 0 to 1, and near 1 the sign of C_Q means little. Q is 2.85783 for ²H, −25.58 for ¹⁷O, 772 for ¹¹⁵In, 107 for ⁷¹Ga and 122 for ⁶⁷Zn, in mb (Pyykkö, Mol. Phys. 116, 1328, 2018), the last good to 8%. The cores are frozen, so their polarisation is left out. The atoms described are any H, any hydroxyl's O, the nearest metal to any H on metal and, where electrons are trapped, the nearby metal or pair of metals whose spheres gain most s electrons in r²SCAN. Beside an H, those must also match the metals that hold the electrons in our DFT code. If that leaves no O or no metal, the most changed one is added, which is that within 4 Å whose 1s level the defect moves most, up or down. In, Ga and Zn count as bonded to O within 2.65, 2.35 and 2.5 Å, and to H within 2.45, 2.2 and 2.25, and H to O within 1.3.", "film's_making": "The film is modelled by 8 cubic, periodic and stoichiometric cells of 162 atoms, with no surface and no hydrogen of their own. A learned potential cooled each from a melt, at 10 K/ps from 1,900 to 700 K, at no pressure. r²SCAN relaxed the cells to zero pressure, though a cube keeps a shear stress of about 1 GPa, and aged them: it put a vacancy (neutral, and +2) or a proton at each O, or a hydride beside each metal atom, relaxed, undid that and relaxed again, and kept any form that was over 0.04 eV lower with no O–O or metal–metal bond. A wider search can still find lower ones. A sputtered or ALD film isn't made so, and its structure may differ.", "known_errors": "Against PySCF's r²SCAN with all electrons in 11 small molecules, the gradients at In, Ga and Zn were on average 10 to 12% too small with the usual potentials, and 2 to 4% with semicore ones, which free the next s and p shells. With either they were about 4% too small at O, and 3% too large at H. In four cells of amorphous InGaZnO₄, semicore potentials raised In's by 10%, Ga's by 9% and Zn's by 4%. No value here is corrected for that. In five defects' cells with the usual potentials, a cutoff of 600 eV or four k-points moved an element's in r²SCAN by under 1% on average. No larger cell was tried, and no second code has repeated a film.", "lab_check": "Against seven measured couplings of Zn, Ga and O in crystalline oxides and hydroxides, r²SCAN's median miss was 20%, which misses our bar of 15%, LAK's 20% and HSE06's 18%. r²SCAN's were 20 to 26% too small at three Ga, 43% at the one Zn, and up to 17% too large at three O. With semicore potentials, which we tried afterwards, its median miss was 18%. We found none at In or H, or in a film.", "series": "Quadrupole couplings: added H atoms in amorphous Ga–Zn oxide (Ga:Zn = 1:1)", "cell": {"name": "cell 2, site 115", "atoms_with_no_defect": "Ga36 Zn36 O90", "side_Å": 12.53, "film's_density_g/cm³": 5.17}, "charge": "+1", "hydrogen_is": "a hydroxyl", "atoms_within_4_Å_of_the_defect_or_described_below,_by_their_numbers_in_this_cell,_xyz_in_Å": "H 162: 0.00 0.00 0.00; O 153: -0.44 -0.77 -0.53; O 136: 0.61 0.96 0.92; Ga 17: -1.62 -1.44 0.69; Zn 52: -0.99 0.46 -2.00; Ga 22: 2.03 -0.34 1.14; Ga 33: -0.63 1.17 2.27; O 130: 2.48 -0.57 -0.75; O 90: -2.06 -0.02 1.79; O 145: -1.37 2.15 -1.07; Zn 68: 0.25 2.83 0.09; Zn 66: 1.43 -1.34 -2.20; O 99: 1.04 -0.70 2.85; O 133: 0.44 -0.08 -3.19; O 122: -0.95 -2.87 1.68; O 137: -1.29 2.83 1.63; O 106: 2.48 -2.24 1.24; O 155: 2.07 2.86 -0.65; O 129: 1.03 -3.13 -1.44; Zn 50: -2.73 2.34 0.39; O 115: -3.07 -2.04 -0.24; O 91: 3.45 0.85 1.43; O 97: -2.53 -0.34 -2.89; Ga 34: 0.29 -2.36 3.07", "nuclei": [{"nucleus": "²H of atom 162", "is": "a hydroxyl's H", "neighbours_(and_how_many_O_each_metal_has)": "nearest O at 1.035 and 1.46 Å; its O has Ga at 1.83 Å (4 O), Zn at 2.00 Å (4 O)", "C_Q_MHz": {"r²SCAN": 0.122, "LAK": 0.116, "HSE06": 0.121}, "η": {"r²SCAN": 0.09, "LAK": 0.1, "HSE06": 0.09}}, {"nucleus": "¹⁷O of atom 153", "is": "a hydroxyl's O", "neighbours_(and_how_many_O_each_metal_has)": "Ga at 1.83 Å (4 O), Zn at 2.00 Å (4 O); H at 1.035 Å", "from_the_defect_Å": 1.04, "in_the_perfect_film": "Ga at 1.77 Å (4 O), Zn at 1.93 Å (4 O), Zn at 2.06 Å (4 O)", "moved_from_there_Å": 0.39, "in_the_perfect_film_in_r²SCAN": {"C_Q_MHz": -4.41, "η": 0.85}, "C_Q_MHz": {"r²SCAN": 4.23, "LAK": 4.23, "HSE06": 4.31}, "η": {"r²SCAN": 0.65, "LAK": 0.72, "HSE06": 0.65}}, {"nucleus": "⁷¹Ga of atom 17", "is": "the most changed metal within 4 Å", "neighbours": "O at 1.83, 1.83, 1.84 and 1.87 Å; nearest metal Zn at 3.10 Å", "from_the_defect_Å": 2.27, "in_the_perfect_film": "O at 1.77, 1.85, 1.86 and 1.90 Å; nearest metal Ga at 3.07 Å", "moved_from_there_Å": 0.11, "in_the_perfect_film_in_r²SCAN": {"C_Q_MHz": -16.7, "η": 0.32}, "C_Q_MHz": {"r²SCAN": 4.7, "LAK": 4.7, "HSE06": 4.9}, "η": {"r²SCAN": 0.63, "LAK": 0.62, "HSE06": 0.61}}], "other_atoms_within_4_Å": {"columns": "the atom (and its neighbours), its distance from the defect in Å, C_Q in MHz in the perfect film in r²SCAN, the same here in r²SCAN, LAK and HSE06, and η here in r²SCAN", "rows": ["O 136 (Ga2Zn) 1.46 4.72 -3.62 -3.43 -3.78 0.60", "Zn 52 (4 O) 2.28 -13.8 15.6 15.8 16.1 0.96", "Ga 22 (5 O) 2.35 12.6 11.5 11.4 11.6 0.42", "Ga 33 (4 O) 2.63 -16.6 -16.6 -16.7 -17.1 0.18", "O 130 (Ga2Zn) 2.66 5.72 5.86 5.53 6.04 0.27", "O 90 (Ga2Zn) 2.73 4.65 4.71 4.40 4.92 0.61", "O 145 (Zn4) 2.77 -2.80 -2.87 -2.75 -2.94 0.47", "Zn 68 (5 O) 2.84 23.3 23.0 23.5 23.0 0.25", "Zn 66 (4 O) 2.94 21.7 27.2 27.6 27.9 0.78", "O 99 (Ga2Zn) 3.11 4.53 4.45 4.26 4.55 0.27", "O 133 (GaZn2) 3.23 4.82 5.18 4.67 5.42 0.57", "O 122 (Ga3) 3.46 6.07 6.08 5.67 6.31 0.28", "O 137 (GaZn3) 3.51 3.35 2.96 2.82 3.06 0.75", "O 106 (Ga3) 3.57 6.07 6.03 5.77 6.14 0.39", "O 155 (GaZn2) 3.59 4.35 4.48 4.08 4.68 0.36", "O 129 (Ga2Zn) 3.59 5.50 5.84 5.46 6.01 0.32", "Zn 50 (3 O) 3.61 43.9 42.8 43.5 43.8 0.61", "O 115 (Ga2Zn) 3.69 4.81 5.24 4.81 5.47 0.40", "O 91 (Ga2Zn) 3.83 4.44 4.48 4.19 4.63 0.58", "O 97 (Ga2Zn) 3.86 6.10 6.31 5.93 6.47 0.62", "Ga 34 (4 O) 3.88 -7.3 7.6 7.7 7.9 0.94"]}, "run_times": ["r²SCAN ground state, with core levels and field gradients, in VASP, 2 runs (162 to 163 atoms): 400 to 635 s each on 16 vCPUs (AMD EPYC, Intel Xeon).", "LAK ground state, with core levels and field gradients, in VASP (163 atoms): 697 s on 16 vCPUs (Intel Xeon).", "HSE06 ground state, with core levels and field gradients, in VASP (163 atoms): 2,623 s on 16 vCPUs (Intel Xeon)."]}